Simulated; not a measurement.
{"formula": "SrLaCoO4", "space_group": "Cmcm", "property": "band gap", "method": {"name": "HSE06, without phonons or spin–orbit coupling, but for the values that name the coupling", "program": "dft", "known_error": "In our tests on eight compounds of Cr, Fe, Co or Ni without moments, HSE06's gap was always wider than the measured one, by 0.5 to 2.3 eV, about as much as it lay above plain r²SCAN's."}, "notes": ["If this gap lies between the filled and the empty d levels of Co, HSE06 may overstate it, since in pyrite it sets such levels over 1 eV farther apart than GW does (Zhang and Jiang, 2021, Front. Chem. 9, 747972).", "The change that spin–orbit coupling makes to the gap is from HSE06 made self-consistent with it.", "Coordinates of k are in the reciprocal axes of the conventional cell."], "structure": {"cell": {"a": 5.367, "b": 12.319, "c": 5.379}, "sites": [["Sr", "4c", 0, 0.1067, 0.25], ["La", "4c", 0, 0.3859, 0.25], ["Co", "4c", 0, 0.7499, 0.25], ["O", "4c", 0, 0.5837, 0.25], ["O", "4c", 0, 0.9069, 0.25], ["O", "8d", 0.25, 0.25, 0]], "relaxed_in": "r²SCAN+U (U = 2.3 eV on Co)", "starting_structure": "a calculated one from the Materials Project"}, "values": {"band_gap_eV": 2.56, "gap_type": "direct", "valence_top_at": "Γ", "conduction_bottom_at": "Γ", "least_direct_gap_eV": 2.56, "band_gap_with_spin_orbit_eV": 2.56, "least_direct_gap_with_spin_orbit_eV": 2.56}, "ground_state": {"method": "r²SCAN+U", "program": "dft", "energy_above_hull_meV_per_atom": 11, "band_gap_eV": 1.29, "magnetic_order": "none"}, "notes_on_the_results": {"notes": ["The conduction bands are as low at the zone-boundary point k = (0, 1, 0), to within 0.01 eV.", "The remaining notes are on the crystal's structure and ground state.", "The crystal's relaxation began in space group C222_1 with 14 atoms in the primitive cell, and ended within 0.03 Å of the higher symmetry of space group Cmcm.", "The crystal lies 11 meV per atom above another structure of this formula, one from our own calculations in space group C2/m."]}, "run_times": {"this_property": ["HSE06 single point with band energies, 3 runs (14 atoms): from 21 s (72 k-points, bands at 1 k-point) to 38 s (90 k-points, bands at 5 k-points) on 16 vCPUs (AMD EPYC), summing to 87 s.", "r²SCAN single point, 2 runs (14 atoms): 12 s (75 k-points) and 18 s (200 k-points) on 4 vCPUs (AMD EPYC).", "r²SCAN single point with band energies (14 atoms, 144 k-points, bands at 133 k-points): 15 s on 16 vCPUs (AMD EPYC).", "r²SCAN single point with band energies (14 atoms, 144 k-points, bands at 8 k-points): 14 s on 4 vCPUs (AMD EPYC).", "r²SCAN+SOC single point with band energies (14 atoms, 72 k-points, with a search for the band edges over many further k-points): 25 s on 16 vCPUs (AMD EPYC).", "HSE06+SOC single point (14 atoms, 72 k-points): 3.8 min on 16 vCPUs (AMD EPYC).", "Together these used 98 vCPU-minutes.", "Of these, the runs added for a hybrid functional (methods run: HSE06) used 10 vCPU-minutes.", "Of these, the runs added for HSE06 with spin–orbit coupling (methods run: r²SCAN, HSE06, r²SCAN+SOC, HSE06+SOC) used 88 vCPU-minutes.", "A calculation may also rest on runs that weren't added for it."]}}